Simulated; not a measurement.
{"formula": "Cs2RbCoCl6", "space_group": "Fm-3m", "property": "electric field gradients and quadrupole couplings", "method": {"name": "r²SCAN+U+rVV10 (U = 2.3 eV on Co)", "program": "dft", "known_error": "In our tests on 74 crystals, none a known magnet or with a U, 83 quadrupole couplings lay typically 10% from the measured ones, but small ones can be far off, and in four salts with nearly degenerate d orbitals Fe's Mössbauer splittings were mostly 1.6 to 3 times too large."}, "notes": ["The gradients are for atoms at rest. Vzz is the tensor's principal value of largest size. A coupling is the size of eQVzz/h, for the isotope's tabulated quadrupole moment Q (Stone, IAEA, INDC(NDS)-0833, 2021).", "The remaining notes are on the crystal's structure and ground state.", "In a compound of low-spin Fe, Co or Ni without moments, the gap in r²SCAN+U+rVV10 can be too wide as well as too narrow."], "values": {"sites": {"Cs": {"Vzz_1e21_V_per_m2": 0.0}, "Rb": {"Vzz_1e21_V_per_m2": 0.0}, "Co": {"Vzz_1e21_V_per_m2": 0.0}, "Cl": {"Vzz_1e21_V_per_m2": 16.9, "asymmetry": 0.0, "Vzz_axis": "along ⟨100⟩ (towards a neighbouring Co)", "isotope": "35Cl", "quadrupole_coupling_size_MHz": 33.3, "highest_NQR_line_MHz": 16.7}}}, "structure": {"cell": {"a": 10.584}, "sites": [["Cs", "8c", 0.25, 0.25, 0.25], ["Rb", "4a", 0, 0, 0], ["Co", "4b", 0.5, 0.5, 0.5], ["Cl", "24e", 0.2864, 0, 0]], "relaxed_in": "r²SCAN+U+rVV10 (U = 2.3 eV on Co)", "starting_structure": "a calculated one from the Open Quantum Materials Database"}, "ground_state": {"method": "r²SCAN+U+rVV10", "program": "dft", "energy_above_hull_meV_per_atom": 67, "magnetic_order": "none"}, "notes_on_the_results": {"notes": ["Among the atoms of Cl, Vzz lies along 3 different directions.", "By Löwdin's projections, Cl's p orbital along the axis of Vzz holds 1.67 electrons, and the two across it 1.91 each on average. These counts move charge from anions to cations, so they compare only between sites with like neighbours, and to about 0.03 electron. In our tests such counts followed large changes of a gradient, but not always those of about 10%."]}, "run_times": {"this_property": ["r²SCAN+U+rVV10 single point with electric field gradients (10 atoms, 5×5×5 k-mesh): 31 s on 4 vCPUs (Intel Xeon).", "r²SCAN+U+rVV10 single point (10 atoms, 5×5×5 k-mesh): 29 s on 4 vCPUs (Intel Xeon).", "Together these used 4.0 vCPU-minutes."]}}